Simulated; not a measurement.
{"formula": "LiPr2(CN2)2F3", "space_group": "C2/c", "property": "elastic stiffness", "method": {"name": "r²SCAN, from the stresses under strains of about 1% with the atoms relaxed, at 0 K", "program": "our DFT code", "known_error": "In our tests of r²SCAN on semiconductors and insulators without moments, the bulk modulus was typically 6% from the measured one (167 crystals), and the shear modulus 4%, mostly too high (57)."}, "notes": ["The constants are the independent ones, in Voigt's notation, with x along a and y in the plane of a and b.", "The first three moduli are a polycrystal's, as Hill's means of Reuss's and Voigt's bounds, and they give the sound speeds and the Debye temperature. The hydrostatic bulk modulus is a single crystal's, in the limit of zero pressure. The minimum conductivity is Cahill's estimate of what vibrations alone would carry in the same solid fully disordered, at high temperature, and isn't the crystal's.", "An elastically stable crystal can still have unstable vibrations.", "With 4f held in the core, any softening from those electrons' order or their response to a strain is left out. In our tests on 19 such crystals of trivalent lanthanides, eight of them elements, the bulk modulus was typically 4% from the measured one.", "The remaining notes are on the crystal's structure and ground state.", "Pr is calculated as trivalent, with its 4f electrons held in the core, so their moment and levels are left out. Its PAW file is pslibrary's, regenerated with an added f projector that was set by agreement with VASP.", "Pr's filled 4f level can really lie above the anions' bands, and narrow the gap greatly.", "The gap in r²SCAN is usually too narrow, unless a real 4f level lies inside it."], "structure": {"cell": {"a": 11.631, "b": 6.591, "c": 8.531, "beta": 115.26}, "sites": [["Li", "4e", 0, 0.0947, 0.25], ["Pr", "8f", 0.2133, 0.4953, 0.3322], ["C", "8f", 0.0241, 0.2504, 0.9528], ["N", "8f", 0.086, 0.2017, 0.6331], ["N", "8f", 0.1364, 0.2997, 0.0362], ["F", "4e", 0, 0.3929, 0.25], ["F", "8f", 0.1862, 0.1227, 0.3654]], "relaxed_in": "r²SCAN", "starting_structure": "a calculated one from the Materials Project"}, "values": {"bulk_modulus_GPa": 103, "shear_modulus_GPa": 42.1, "young_modulus_GPa": 111, "poisson_ratio": 0.32, "elastically_stable": true, "elastic_constants_GPa": {"C11": 201, "C12": 70.4, "C13": 90.1, "C22": 145, "C23": 79.3, "C33": 149, "C44": 50.9, "C55": 55.3, "C66": 30.7, "C15": 35.5, "C25": 20.9, "C35": 10.4, "C46": 4.1}, "density_g_per_cm3": 4.78, "hydrostatic_bulk_modulus_GPa": 97.7, "bulk_modulus_bounds_GPa": [97.7, 108], "shear_modulus_bounds_GPa": [39.7, 44.4], "universal_anisotropy_index": 0.69, "bulk_over_shear_modulus": 2.45, "young_moduli_along_x_y_z_GPa": [129, 97.0, 87.8], "linear_compressibilities_along_x_y_z_per_TPa": [2.8, 4.54, 2.89], "longitudinal_sound_speed_km_per_s": 5.77, "transverse_sound_speed_km_per_s": 2.97, "mean_sound_speed_km_per_s": 3.32, "debye_temperature_K": 428, "minimum_lattice_thermal_conductivity_W_per_m_K": 1.2}, "ground_state": {"method": "r²SCAN", "program": "our DFT code", "energy_above_hull_meV_per_atom": 0, "magnetic_order_without_4f_moments": "none"}, "run_times": {"this_property": ["Our DFT code, r²SCAN relaxation in a fixed cell for the elastic constants, 7 runs (24 atoms, 72 k-points): from 11 s to 31 s (both of those: 6 steps) on 16 vCPUs (AMD EPYC), summing to 1.9 min.", "Our DFT code, r²SCAN relaxation in a fixed cell for the elastic constants (24 atoms, 72 k-points, 6 steps): 55 s on 4 vCPUs (Intel Xeon 6975P-C).", "Our DFT code, r²SCAN relaxation in a fixed cell for the elastic constants (24 atoms, 72 k-points, 6 steps): 4 s on one H100 GPU.", "Together these used 35 vCPU-minutes and 4 s of an H100."]}}